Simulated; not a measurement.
{"formula": "ErS2", "space_group": "P2_1/c", "property": "lattice thermal conductivity", "of": {"temperature_K": 600}, "method": {"name": "the phonons' Boltzmann equation with three-phonon, four-phonon and isotope scattering, and wave-like tunnelling between branches, on forces from r²SCAN", "program": "Our DFT code, phono3py 4.13 and FourPhonon 1.3, with our own scripts for the force constants", "known_error": "In our test of r²SCAN near 300 K on 7 crystals with such strongly damped phonons, it was typically a factor of 1.4 from the measured value, and mostly too low."}, "notes": ["The conductivity is a mean over directions, for the perfect lattice as it is at 0 K, whether or not that survives to this temperature.", "The force constants were fitted to the forces in 118 randomly displaced supercells, with Born charges found by perturbation theory in our DFT code with r²SCAN.", "The strongest bonds set the cubic forces' share, which says little of a loosely held atom.", "The carriers' medians are weighted by the heat that each mode carries, and that of the free path needn't be the product of the other two. These medians follow whichever modes still carry the heat, so more scattering can raise them.", "Branches are counted from the lowest at each wavevector.", "The phonons' mesh has 735 wavevectors, and a listed mode's share of the heat is that of all its equivalent wavevectors together. The modes nearest Γ also stand for the longer waves that the mesh misses, so their shares, and those of the lowest frequencies, depend on the mesh.", "Tunnelling between branches is in the conductivity, and is left out of the shares of the heat and of the medians.", "The 4f levels of Er, which scatter phonons and hold heat in a real crystal, are left out.", "An element's sites are numbered in the order in which the structure lists them.", "Wavevectors q are in the reciprocal axes of the conventional cell.", "Our tests of these vibrations against measurement had no crystal with a partly filled 4f shell in the core.", "The remaining notes are on the crystal's structure and ground state.", "A real form can lie above another if it is made at high pressure or temperature. DFT can also misrank two forms, as r²SCAN puts rutile above anatase, and hcp Co above bcc.", "Er is calculated as trivalent, with its 4f electrons held in the core, so their moment and levels are left out. Its PAW file is pslibrary's, regenerated with an added f projector that was set by agreement with VASP."], "caution": "Some of these results are doubtful; see the notes after them.", "values": {"conductivity_W_per_m_K": 1.4, "conductivity_by_axis_W_per_m_K": {"a": 1.3, "b": 1.4, "c": 1.4}, "isotopically_pure_conductivity_W_per_m_K": 1.4, "conductivity_in_100_nm_grains_W_per_m_K": 1.2, "conductivity_by_axis_within_one_100_nm_grain_W_per_m_K": {"a": 1.1, "b": 1.2, "c": 1.2}, "frequency_below_which_heat_is_carried_in_100_nm_grains_cm-1": {"50%": 60, "90%": 167}, "percent_of_heat_by_the_lowest_three_branches_in_100_nm_grains": 58, "lattice_thermal_diffusivity_mm2_per_s": 0.66, "isochoric_heat_capacity_MJ_per_m3_K": 2.07, "heat_carriers": {"median_free_path_nm": 8.9, "median_speed_km_per_s": 2.3, "median_lifetime_ps": 3.7, "percent_of_heat_capacity_that_carries_half_the_heat": 0.9}, "frequency_below_which_heat_is_carried_cm-1": {"50%": 48, "90%": 138}, "percent_of_heat_by_frequency_cm-1": {"0 to 25": 13, "25 to 50": 39, "50 to 75": 16, "75 to 100": 11, "100 to 125": 8, "125 to 150": 4, "150 to 175": 1, "175 to 200": 1, "200 to 225": 1, "225 to 250": 1, "over 250": 5}, "percent_of_heat_by_branch": {"1": 21, "2": 20, "3": 24, "4": 3, "5": 3, "6": 1, "7 to 36": 29}, "modes_that_carry_the_most_heat": [{"branch": 3, "at": "q = (1/7, 0, 0)", "equivalent_wavevectors": 2, "frequency_cm-1": 32, "speed_km_per_s": 5.2, "lifetime_ps": 24, "percent_of_heat": 5.1}, {"branch": 3, "at": "q = (0, 1/15, 0)", "equivalent_wavevectors": 2, "frequency_cm-1": 27, "speed_km_per_s": 4.6, "lifetime_ps": 20, "percent_of_heat": 3.1}, {"branch": 3, "at": "q = (1/7, 1/15, 0)", "equivalent_wavevectors": 4, "frequency_cm-1": 41, "speed_km_per_s": 4.7, "lifetime_ps": 9.3, "percent_of_heat": 2.7}, {"branch": 3, "at": "q = (0, 0, 1/7)", "equivalent_wavevectors": 2, "frequency_cm-1": 29, "speed_km_per_s": 4.5, "lifetime_ps": 14, "percent_of_heat": 2.4}, {"branch": 2, "at": "q = (0, 1/15, 1/7)", "equivalent_wavevectors": 4, "frequency_cm-1": 22, "speed_km_per_s": 2.6, "lifetime_ps": 25, "percent_of_heat": 2.2}, {"branch": 3, "at": "q = (1/7, 0, 1/7)", "equivalent_wavevectors": 2, "frequency_cm-1": 41, "speed_km_per_s": 4.6, "lifetime_ps": 9.8, "percent_of_heat": 1.4}, {"branch": 1, "at": "q = (1/7, 1/15, 0)", "equivalent_wavevectors": 4, "frequency_cm-1": 22, "speed_km_per_s": 2.8, "lifetime_ps": 14, "percent_of_heat": 1.4}, {"branch": 1, "at": "q = (0, 0, 1/7)", "equivalent_wavevectors": 2, "frequency_cm-1": 15, "speed_km_per_s": 2.5, "lifetime_ps": 29, "percent_of_heat": 1.4}], "heat_capacity_weighted_anharmonic_linewidth_percent_of_frequency": 4.8, "cubic_forces_at_classical_thermal_displacements_percent_of_harmonic": 21, "four_phonon_percent_of_heat_carrying_phonons_scattering": 10, "tunnelling_percent_of_conductivity": 17}, "structure": {"cell": {"a": 7.81, "b": 3.86, "c": 7.78, "beta": 90.14}, "sites": [["Er", "4e", 0.2251, 0.2115, 0.3707], ["S", "4e", 0.1308, 0.7379, 0.1257], ["S", "4e", 0.4964, 0.6629, 0.3883]], "relaxed_in": "r²SCAN", "starting_structure": "a calculated one from the Materials Project"}, "ground_state": {"method": "r²SCAN", "program": "our DFT code", "energy_above_hull_meV_per_atom": 29, "magnetic_order_without_4f_moments": "none"}, "notes_on_the_results": {"notes": ["The conductivity would be 10% higher without four-phonon scattering, and unchanged in the relaxation-time approximation.", "Our own correction for the longest sound waves, which phono3py's mesh samples poorly, gives 11% of the conductivity.", "The grains' walls are taken to scatter every phonon. The conductivity in grains includes 0.23 W/(m K) of tunnelling, which was calculated again with the walls' scattering added to the modes' widths. The values by axis within one grain include tunnelling.", "Tunnelling isn't calculated again for the mean values without four-phonon scattering and with one isotope of each element, but is held at 0.23 W/(m K).", "By the fitted force constants, the lowest optical mode at Γ is 63 cm⁻¹, moving the atoms mostly along c, with 97% of its kinetic energy on Er; and the lowest mode of the waves that double the cell, at q = (1/2, 0, 0), is 43 cm⁻¹, moving the atoms mostly along c, with 87% of its kinetic energy on Er and 13% on S (13% on S1). A mode can be low because its atoms are heavy, so these shares needn't show which atom is held most loosely.", "At 600 K its phonons are strongly damped. Heat then also shifts their frequencies, which is left out, and can change the value by a third or more.", "A separate calculation of its harmonic spectrum, by frozen waves, found no imaginary mode at its own wavevectors.", "The remaining notes are on the crystal's structure and ground state.", "Another structure of this formula, one from OQMD in space group C2/m, lies 21 meV per atom below the crystal.", "At its size, the gap in r²SCAN is typically 20 to 40% too narrow, by our tests, and can be under half the real one."]}, "run_times": {"this_property": ["Drawing of randomly displaced supercells: 2 s on 4 vCPUs (AMD EPYC).", "Our DFT code, r²SCAN single point, 102 runs: from 8 s (60 atoms, 4 k-points) to 29 s (60 atoms, 18 k-points) on 16 vCPUs, summing to 23 min.", "Our DFT code, r²SCAN single point, 20 runs: from 15 s (36 atoms, 2×2×2 k-mesh) to 21 s (36 atoms, 10 k-points) on 4 vCPUs (AMD EPYC), summing to 5.8 min.", "Our DFT code, r²SCAN DFPT permittivity and Born charges with their ground state (12 atoms, 72 k-points, 96-point k-mesh for the field's response in a reduced basis, 960-point k-mesh for the sum of the electric susceptibility): 1.9 min on 16 vCPUs (AMD EPYC).", "phono3py and FourPhonon, phonon Boltzmann transport with three-phonon scattering and randomly sampled four-phonon processes, after a fit of force constants to given forces (12 atoms, 735 three-phonon q-points): 4.7 min on 16 vCPUs (AMD EPYC).", "Together these used 8.3 vCPU-hours."]}}